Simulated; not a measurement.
{"formula": "BaSr2PbS4", "space_group": "Imma", "property": "refractive index and optical absorption", "method": {"name": "r²SCAN with spin–orbit coupling, by independent particles, with the shift that would give HSE06's gap without the coupling, and without excitons, local fields or phonons", "program": "dft", "known_error": "In our tests it missed 15 measured gaps of compounds of Tl, Pb or Bi by 0.4 eV on average, mostly too low, and eight refractive indices were 4% too high."}, "notes": ["Each transition is smeared by 0.1 eV, which limits how well an onset is placed.", "The remaining notes are on the crystal's structure and ground state.", "The gap in r²SCAN+rVV10 is typically 20 to 30% too narrow, by our tests.", "With spin–orbit coupling a gap in r²SCAN+rVV10 is usually too narrow, so it needn't be nearer the real one than the gap without."], "values": {"refractive_index_at_long_wavelengths": 2.38, "electronic_permittivity": 5.68, "refractive_index_at_589_nm": 2.56, "refractive_index_at_589_nm_by_polarisation": {"along a": 2.56, "along b": 2.58, "along c": 2.56}, "birefringence_at_long_wavelengths": 0.012, "birefringence_at_589_nm": 0.023, "abbe_number": 8.9, "onset_of_direct_absorption_at_1_per_μm_eV": 2.86, "onset_above_band_gap_eV": 0.02, "onset_of_direct_absorption_at_10_per_μm_eV": 3.32, "direct_absorption_at_589_nm_per_μm": 0, "efficiency_of_an_ideal_solar_cell_0.5_μm_thick_by_direct_absorption_percent": 6.1}, "structure": {"cell": {"a": 8.622, "b": 8.634, "c": 12.19}, "sites": [["Ba", "4c", 0.25, 0.25, 0.25], ["Sr", "4a", 0, 0, 0], ["Sr", "4d", 0.25, 0.25, 0.75], ["Pb", "4b", 0, 0, 0.5], ["S", "8h", 0, 0.0101, 0.7509], ["S", "8i", 0.2483, 0.25, 0.9951]], "relaxed_in": "r²SCAN+rVV10", "starting_structure": "a calculated one from the Alexandria database"}, "ground_state": {"method": "r²SCAN+rVV10", "program": "dft", "energy_above_hull_meV_per_atom": 24, "magnetic_order": "none"}, "notes_on_the_results": {"notes": ["Every transition is moved up by 0.35 eV, which without the coupling would make the least direct gap 3.26 eV, as in HSE06. The coupling narrows r²SCAN's least direct gap by 0.42 eV, to 2.49 eV, which the shift makes 2.84 eV. The band gap is taken as 2.84 eV too, since the change in r²SCAN's would leave the one in HSE06 at 2.94 eV, above that direct gap.", "Some polarisation reaches 1 per μm at 2.84 eV, and at 3.00 eV all of them do, a spread of 0.16 eV. By axis, it is first reached at 2.84 eV along a, 2.85 eV along b and 3.00 eV along c.", "Up to 10 eV, the mean ε₂, smoothed by 0.1 eV, has peaks of 7.1 at 4.3 eV and 8.2 at 5.4 eV.", "Sunlight (AM1.5G) offers 2.8 mA/cm² above the band gap of 2.84 eV, of which a film 500 nm thick on a mirror, with no reflection at its front, absorbs 2.6. With only the radiative loss of a perfect absorber with that gap, a film's efficiency would be 6.1%.", "Without the coupling, by the same functional and shift, absorption would reach 1 per μm at 3.33 eV, which is 0.11 eV above its band gap of 3.22 eV; the spread between polarisations would be 0.42 eV; the index at 589 nm would be 2.49; the Abbe number would be 12.1; a film's efficiency would be 2.0%."]}, "run_times": {"this_property": ["r²SCAN single point, 2 runs (16 atoms): 13 s (3×3×3 k-mesh) and 53 s (108 k-points) on 4 vCPUs (Intel Xeon).", "r²SCAN single point with band energies, 2 runs (16 atoms, 3×3×3 k-mesh): 12 s (bands at 56 k-points) and 17 s (bands at 31 k-points) on 16 vCPUs (Intel Xeon).", "r²SCAN single point with band energies (16 atoms, 3×3×3 k-mesh, bands at 15 k-points): 33 s on 4 vCPUs (Intel Xeon).", "HSE06 single point with band energies (16 atoms, 3×3×3 k-mesh, bands at 7 k-points): 30 s on 16 vCPUs (Intel Xeon).", "r²SCAN+SOC single point with band energies (16 atoms, 3×3×3 k-mesh, with a search for the band edges over many further k-points): 23 s on 16 vCPUs (Intel Xeon).", "r²SCAN+SOC single point with independent-particle optics (16 atoms, 48 k-points, 1,296-point k-mesh for the optics, 358 bands): 13 min on 16 vCPUs (AMD EPYC).", "r²SCAN single point with independent-particle optics (16 atoms, 48 k-points, 1,296-point k-mesh for the optics, 179 bands): 99 s on 16 vCPUs (Intel Xeon).", "r²SCAN single point with independent-particle optics (16 atoms, 48 k-points, 179 bands, k·p interpolation between the k-points): 2.6 min on 4 vCPUs (Intel Xeon).", "Together these used 4.6 vCPU-hours."]}}